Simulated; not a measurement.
{"formula": "Sc2MgCu", "space_group": "P4/mmm", "property": "electric field gradients and quadrupole couplings", "method": {"name": "r²SCAN", "program": "dft", "known_error": "In our tests on 74 crystals, 83 quadrupole couplings of various elements lay typically 10% from the measured ones, and within 25% four times in five, though small ones can be far off."}, "notes": ["The gradients are for atoms at rest. Vzz is the tensor's principal value of largest size. A coupling is the size of eQVzz/h, for the isotope's tabulated quadrupole moment Q (Stone, IAEA, INDC(NDS)-0833, 2021)."], "caution": "Some of these results are doubtful; see the notes after them.", "structure": {"cell": {"a": 3.253, "c": 7.69}, "sites": [["Sc", "2g", 0, 0, 0.2964], ["Mg", "1c", 0.5, 0.5, 0], ["Cu", "1d", 0.5, 0.5, 0.5]], "relaxed_in": "r²SCAN", "starting_structure": "a calculated one from the Alexandria database"}, "values": {"sites": {"Sc": {"Vzz_1e21_V_per_m2": 0.18, "asymmetry": 0.0, "isotope": "45Sc", "quadrupole_coupling_size_MHz": 0.953, "highest_NQR_line_MHz": 0.204}, "Mg": {"Vzz_1e21_V_per_m2": -0.73, "asymmetry": 0.0, "isotope": "25Mg", "quadrupole_coupling_size_MHz": 3.5, "highest_NQR_line_MHz": 1.05}, "Cu": {"Vzz_1e21_V_per_m2": 0.66, "asymmetry": 0.0, "Vzz_axis": "along c", "isotope": "63Cu", "quadrupole_coupling_size_MHz": 3.51, "highest_NQR_line_MHz": 1.75}}}, "ground_state": {"method": "r²SCAN", "program": "dft", "energy_above_hull_meV_per_atom": 7, "magnetic_order": "none"}, "notes_on_the_results": {"notes": ["By Löwdin's projections, Cu's d orbitals hold 9.68 electrons, and dxy + dx²−y² − (dxz + dyz)/2 − dz² is −0.01, with z along the axis of Vzz. These counts move charge from anions to cations, so they compare only between sites with like neighbours, and to about 0.03 electron. A positive imbalance makes Vzz more positive, but uneven p orbitals, which aren't counted, often outweigh it.", "At Sc and Mg, a coarser mesh of k-points may change the gradient by up to a quarter, or by 0.04 × 10²¹ V/m² where it is small."]}, "run_times": {"this_property": ["r²SCAN single point with electric field gradients (4 atoms, 12,500 k-points): 15 s on 16 vCPUs (AMD EPYC).", "r²SCAN single point with electric field gradients (4 atoms, 4,732 k-points): 21 s on 4 vCPUs (AMD EPYC).", "r²SCAN single point (4 atoms, 2,400 k-points): 19 s on 4 vCPUs (AMD EPYC).", "Together these used 6.7 vCPU-minutes."]}}